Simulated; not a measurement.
{"formula": "Mn2Au3", "space_group": "I4/mmm", "property": "relaxed structure and formation energy", "method": {"name": "r²SCAN", "program": "our DFT code", "known_error": "On magnetic metals in our tests, it missed measured formation enthalpies by 0.08 eV per atom and volumes by 2% on average. Its competing phases and elements may have used any of our builds. Put on one zero, their energies agreed within 0.13 meV per atom in nine of ten, but about one magnetic run in fifty ended in another state."}, "notes": ["A learned potential took the relaxation's first steps, and DFT finished it. No distortion of lower symmetry was looked for, except any that an order of spins or orbitals brings, so the crystal may be unstable against one.", "The values with spin–orbit coupling rest on a further run, with no atom moved and the spins started along c. All the others leave it out. In our tests on six compounds, our DFT code and VASP differed by 0.01 eV per atom on average in the coupling's effect on the formation energy.", "The hull is built from a list of measured and predicted phases of these elements, in the same method. Most of those were relaxed by a learned potential and then loosely by DFT, which in a few left the potential's cell as it was.", "In our tests the cohesive energies of 22 transition metals missed by 0.4 eV per atom on average, and a compound carries its elements' errors in proportion.", "The states at the Fermi level are averaged over about 0.1 eV.", "A label such as Au1 counts that element's sites, in the structure's order.", "The formation energy is relative to antiferromagnetic δ-Mn (lower in r²SCAN than its usual form) and fcc Au.", "Our list of phases has no other structure of this formula, so none was compared.", "r²SCAN can give a metal moments that are too large, or that the real one lacks, and can choose the wrong order.", "r²SCAN's large moments on Mn made several metals' volumes over 5% too large in our tests."], "structure": {"cell": {"a": 3.389, "c": 14.509}, "sites": [["Mn", "4e", 0, 0, 0.3982], ["Au", "2a", 0, 0, 0], ["Au", "4e", 0, 0, 0.1956]], "relaxed_in": "r²SCAN", "before_relaxation": {"source": "a calculated one from the Alexandria database", "space_group": "I4/mmm", "cell": {"a": 3.352, "c": 14.989}, "sites": [["Mn", "4e", 0, 0, 0.3976], ["Au", "2a", 0, 0, 0], ["Au", "4e", 0, 0, 0.1948]]}}, "values": {"formation_energy_eV_per_atom": -0.326, "energy_above_hull_meV_per_atom": 0, "cohesive_energy_eV_per_atom": 3.67, "band_gap_eV": 0.0, "states_at_fermi_level_per_eV_per_atom": 0.27, "unenhanced_sommerfeld_coefficient_mJ_per_K2_per_mol_of_atoms": 0.63, "density_g_per_cm3": 13.97, "volume_Å3_per_atom": 16.66, "magnetic_order": "antiferromagnetic", "kind_of_order_is_decided_in_this_method": true, "net_moment_μB_per_formula_unit": 0.0, "formation_energy_with_spin_orbit_eV_per_atom": -0.342, "band_gap_with_spin_orbit_eV": 0.0, "states_at_fermi_level_with_spin_orbit_per_eV_per_atom": 0.27, "dimensions_of_bonding": 3, "is_polar": false, "nearest_neighbours_Å": {"Mn–Au": 2.76}, "neighbours": {"Mn": "9 Au (4 at 2.76, 4 at 2.82 and 1 at 2.94 Å) and 1 Mn at 2.96 Å", "Au1": "8 Mn at 2.82 Å and 2 Au at 2.84 Å", "Au2": "5 Mn (4 at 2.76 and 1 at 2.94 Å) and 5 Au (1 at 2.84 and 4 at 2.87 Å)"}, "lowest_mixture_of_other_formulas": [{"formula": "Mn3Au5", "space_group": "P4/mmm", "share_of_atoms": 0.8, "formation_energy_eV_per_atom": -0.314, "structure_is_from": "Alexandria"}, {"formula": "MnAu", "space_group": "P4/mmm", "share_of_atoms": 0.2, "formation_energy_eV_per_atom": -0.345, "structure_is_from": "the Materials Project"}], "energy_above_that_mixture_meV_per_atom": -6}, "notes_on_the_results": {"notes": ["The relaxed crystal is itself among the listed phases, one from Alexandria."]}, "run_times": {"relaxation_and_ground_state": ["The learned potential PET-OMat, first guess at the structure, which DFT may not use (5 atoms): 11 s on 4 vCPUs (Intel Xeon).", "Our DFT code, r²SCAN single point, 11 runs (spin-polarised): from 7 s (5 atoms, 100 k-points) to 52 s (10 atoms, 256 k-points, light settings) on 4 vCPUs (Intel Xeon), summing to 5.2 min.", "Our DFT code, r²SCAN single point, 2 runs (10 atoms, 288 k-points, spin-polarised, light settings): 7 s each on 16 vCPUs (AMD EPYC).", "Our DFT code, r²SCAN relaxation, 2 runs (5 atoms, 512 k-points, spin-polarised): 25 s (6 steps) and 30 s (5 steps) on 4 vCPUs (Intel Xeon).", "Our DFT code, r²SCAN relaxation, 2 runs (10 atoms, spin-polarised): 14 s (256 k-points, 6 steps) and 22 s (512 k-points, 5 steps) on 16 vCPUs (AMD EPYC).", "Our DFT code, r²SCAN single point with band energies (5 atoms, 1,024 k-points, bands at 223 k-points, spin-polarised): 41 s on 16 vCPUs (Intel Xeon).", "Our DFT code, r²SCAN single point with density of states (5 atoms, 243 k-points, 1,944-point k-mesh for the density of states, spin-polarised): 45 s on 4 vCPUs (Intel Xeon).", "Our DFT code, r²SCAN+SOC single point with density of states (5 atoms, 243 k-points, 1,944-point k-mesh for the density of states): 21 s on 16 vCPUs (AMD EPYC).", "Together these used 58 vCPU-minutes."]}}